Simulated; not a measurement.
{"formula": "Zr5Ti7O24", "space_group": "Pc", "property": "relaxed structure and formation energy", "method": {"name": "r²SCAN", "program": "dft", "known_error": "On oxides and halides in our tests, it missed measured formation enthalpies by 0.07 eV per atom and volumes by 1% on average. Its competing phases and elements may have used any of our builds. Put on one zero, their energies agreed within 0.13 meV per atom in nine of ten, but about one magnetic run in fifty ended in another state."}, "notes": ["The hull is built from a list of measured and predicted phases of these elements, in the same method. Most of those were relaxed by a learned potential and then loosely by DFT, which in a few left the potential's cell as it was.", "In our tests the cohesive energies of 22 transition metals missed by 0.4 eV per atom on average, and a compound carries its elements' errors in proportion.", "A label such as Zr1 counts that element's sites, in the structure's order.", "The formation energy is relative to ω-Zr (lower in r²SCAN than its usual form), ω-Ti (lower in r²SCAN than its usual form) and O₂ molecules.", "The relaxed crystal is itself among the listed phases, one from the Materials Project.", "In a wide-gap oxide of Ti, V, Nb, Ta, Mo or W, the gap in r²SCAN is typically 0 to 15% below the measured edge of absorption, by our tests."], "structure": {"cell": {"a": 5.352, "b": 14.392, "c": 11.375, "beta": 118.16}, "sites": [["Zr", "2a", 0, 0.0793, 0], ["Zr", "2a", -0.0001, 0.2516, 0.466], ["Zr", "2a", 0.2874, 0.2568, 0.2207], ["Zr", "2a", 0.4994, 0.2549, 0.9707], ["Zr", "2a", 0.7786, 0.251, 0.7159], ["Ti", "2a", 0.2982, 0.4179, 0.6835], ["Ti", "2a", 0.3534, 0.0835, 0.7489], ["Ti", "2a", 0.4155, 0.4204, 0.4347], ["Ti", "2a", 0.4724, 0.0847, 0.4928], ["Ti", "2a", 0.8022, 0.4223, 0.1843], ["Ti", "2a", 0.8403, 0.0845, 0.2418], ["Ti", "2a", 0.9175, 0.419, 0.9337], ["O", "2a", 0.0141, 0.3302, 0.6259], ["O", "2a", 0.0565, 0.34, 0.328], ["O", "2a", 0.072, 0.0065, 0.1698], ["O", "2a", 0.0834, 0.3317, 0.8738], ["O", "2a", 0.0777, 0.0225, 0.4038], ["O", "2a", 0.1894, 0.4887, 0.5177], ["O", "2a", 0.1939, 0.1678, 0.8156], ["O", "2a", 0.198, 0.4902, 0.2686], ["O", "2a", 0.2263, 0.1692, 0.3536], ["O", "2a", 0.2847, 0.1814, 0.065], ["O", "2a", 0.3235, 0.1621, 0.6029], ["O", "2a", 0.4477, 0.3372, 0.5779], ["O", "2a", 0.5115, 0.3382, 0.1253], ["O", "2a", 0.5539, 0.3383, 0.8287], ["O", "2a", 0.5504, 0.0024, 0.6509], ["O", "2a", 0.5774, 0.0079, 0.909], ["O", "2a", 0.5922, 0.3347, 0.3775], ["O", "2a", 0.6928, 0.4904, 0.0182], ["O", "2a", 0.6956, 0.4869, 0.7674], ["O", "2a", 0.6945, 0.1738, 0.3105], ["O", "2a", 0.7139, 0.1636, 0.8478], ["O", "2a", 0.7669, 0.1699, 0.5606], ["O", "2a", 0.8276, 0.1657, 0.1039], ["O", "2a", 0.9457, 0.339, 0.0776]], "relaxed_in": "r²SCAN", "before_relaxation": {"source": "a calculated one from the Materials Project", "space_group": "Pc", "cell": {"a": 5.412, "b": 14.547, "c": 11.484, "beta": 118.04}, "sites": [["Zr", "2a", 0, 0.0804, 0], ["Zr", "2a", 0.006, 0.2516, 0.467], ["Zr", "2a", 0.2905, 0.2555, 0.2207], ["Zr", "2a", 0.5061, 0.2543, 0.9704], ["Zr", "2a", 0.7833, 0.2527, 0.7166], ["Ti", "2a", 0.3009, 0.4192, 0.6832], ["Ti", "2a", 0.3605, 0.084, 0.7503], ["Ti", "2a", 0.4194, 0.4203, 0.4338], ["Ti", "2a", 0.486, 0.0843, 0.4979], ["Ti", "2a", 0.8042, 0.4215, 0.1837], ["Ti", "2a", 0.8572, 0.0843, 0.2479], ["Ti", "2a", 0.9199, 0.4196, 0.9331], ["O", "2a", 0.0185, 0.3313, 0.6272], ["O", "2a", 0.0604, 0.3395, 0.3278], ["O", "2a", 0.0901, 0.0074, 0.173], ["O", "2a", 0.09, 0.3324, 0.8756], ["O", "2a", 0.094, 0.0225, 0.4104], ["O", "2a", 0.1912, 0.4888, 0.5171], ["O", "2a", 0.1944, 0.1684, 0.8139], ["O", "2a", 0.2007, 0.4894, 0.2679], ["O", "2a", 0.2334, 0.1685, 0.3568], ["O", "2a", 0.2945, 0.1796, 0.0651], ["O", "2a", 0.3335, 0.1628, 0.6055], ["O", "2a", 0.4504, 0.3378, 0.5776], ["O", "2a", 0.5172, 0.3369, 0.1271], ["O", "2a", 0.5578, 0.3399, 0.8281], ["O", "2a", 0.5811, 0.0074, 0.6608], ["O", "2a", 0.5846, 0.0093, 0.9127], ["O", "2a", 0.5964, 0.3337, 0.3786], ["O", "2a", 0.6933, 0.49, 0.0177], ["O", "2a", 0.699, 0.4881, 0.7672], ["O", "2a", 0.6998, 0.172, 0.3118], ["O", "2a", 0.7156, 0.1675, 0.8524], ["O", "2a", 0.7738, 0.171, 0.5605], ["O", "2a", 0.8411, 0.1665, 0.1093], ["O", "2a", 0.9488, 0.3388, 0.077]]}}, "values": {"formation_energy_eV_per_atom": -3.486, "energy_above_hull_meV_per_atom": 13, "cohesive_energy_eV_per_atom": 7.08, "band_gap_eV": 3.58, "gap_is_direct": true, "least_direct_gap_eV": 3.58, "density_g_per_cm3": 5.05, "volume_Å3_per_atom": 10.73, "magnetic_order": "none", "dimensions_of_bonding": 3, "is_polar": true, "nearest_neighbours_Å": {"Ti–O": 1.83, "Zr–O": 1.99}, "neighbours": {"Zr1": "6 O at 1.99 to 2.24 Å [ZrO₆ octahedron, uneven bonds, angles 72 to 115°; 1 more O at 2.87 Å]", "Zr2, Zr3, Zr4 and Zr5": "8 O at 2.07 to 2.55 Å", "Ti1, Ti2, Ti3, Ti4, Ti5, Ti6 and Ti7": "6 O at 1.83 to 2.21 Å [TiO₆ octahedron, uneven bonds, angles 72 to 107°]", "O1, O4, O7, O13, O17, O20 and O22": "1 Ti at 1.83 to 1.86 Å and 2 Zr at 2.08 to 2.32 Å", "O2, O11, O12, O14 and O24": "2 Ti at 1.94 to 2.09 Å and 2 Zr (1 at 2.12 to 2.15 and 1 at 2.42 to 2.50 Å)", "O3": "2 Ti at 1.86 and 2.10 Å and 1 Zr at 2.07 Å", "O5": "2 Ti at 1.90 and 2.07 Å and 1 Zr at 1.99 Å", "O6, O8, O18 and O19": "3 Ti at 1.85 to 2.13 Å", "O9": "2 Ti at 1.94 and 2.21 Å and 2 Zr at 2.11 and 2.44 Å", "O10": "3 Zr (1 at 1.99, 1 at 2.07 and 1 at 2.18 Å)", "O15": "3 Ti (1 at 1.88, 1 at 2.03 and 1 at 2.20 Å)", "O16": "2 Ti at 1.87 and 1.97 Å (132° apart) and 1 Zr at 2.24 Å", "O21 and O23": "1 Ti at 1.93 to 2.07 Å and 3 Zr (2 at 2.08 to 2.20 and 1 at 2.54 to 2.55 Å)"}, "shortest_distances_of_other_pairs_Å": {"Ti–Ti": 3.17, "Zr–Ti": 3.22, "Zr–Zr": 3.4}, "lowest_mixture_of_other_formulas": [{"formula": "TiO2", "space_group": "I4_1/amd", "share_of_atoms": 0.583, "formation_energy_eV_per_atom": -3.326, "structure_is_from": "the Materials Project"}, {"formula": "ZrO2", "space_group": "P2_1/c", "share_of_atoms": 0.417, "formation_energy_eV_per_atom": -3.742, "structure_is_from": "the Materials Project"}], "energy_above_that_mixture_meV_per_atom": 13}, "notes_on_the_results": {"notes": ["DFT reaches this structure both by itself and after a learned potential has taken the relaxation's first steps. No distortion of lower symmetry was looked for, except any that an order of spins or orbitals brings, so the crystal may be unstable against one.", "Through its 6 to 8 O, each Zr shares edges with 2 to 5 Zr and 2 to 4 Ti, and corners with 0 to 2 Zr and 3 to 4 Ti. Through its 6 O, each Ti shares edges with 2 to 3 Zr and 1 to 2 Ti, and corners with 2 to 4 Zr and 2 to 4 Ti (Ti–O–Ti 123 to 133°).", "The TiO₂ in the mixture lies 14 meV per atom below its usual form, which is in space group P4_2/mnm (COD 9001681).", "Another structure of this formula, one from the Materials Project in space group P2, lies 13 meV per atom above the crystal.", "No moments survive from a start with parallel spins.", "The band gap is direct, at Γ. The conduction bands are as low at the zone-boundary point k = (0, 0.5, 0), to within 0.01 eV. Here k is in the reciprocal axes of the conventional cell."]}, "run_times": {"relaxation_and_ground_state": ["The learned potential PET-MAD, first guess at the structure, which DFT may not use (72 atoms): 37 s on 4 vCPUs (Intel Xeon).", "r²SCAN single point, 2 runs (72 atoms, 20 k-points, spin-polarised): 1.9 to 2.7 min each on 4 vCPUs (Intel Xeon 6975P-C).", "r²SCAN single point (72 atoms, 56 k-points): 46 s on 16 vCPUs (AMD EPYC).", "r²SCAN relaxation (72 atoms, 20 k-points, 7 steps): 81 s on 16 vCPUs (AMD EPYC).", "r²SCAN relaxation (72 atoms, 8 k-points, 7 steps): 6 s on one H100 GPU.", "r²SCAN single point with band energies (72 atoms, 20 k-points, bands at 28 k-points): 92 s on 16 vCPUs (AMD EPYC).", "r²SCAN single point with band energies (72 atoms, 20 k-points, bands at 10 k-points): 4 s on one H100 GPU.", "Together these used 79 vCPU-minutes and 9 s of an H100."]}}